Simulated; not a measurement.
{"material": "LaScO₃/BiScO₃ on BiScO₃(001)", "family": "junctions of perovskite oxides", "design": {"substrate": "BiScO3", "face": "001", "first": "LaScO3", "second": "BiScO3"}, "junction": "LaScO₃/BiScO₃ on BiScO₃(001)", "structure": "perovskite", "substrate": "BiScO₃", "face": "(001)", "method": {"program": "dft", "version": "0.2.0 for most permittivities and relaxations of superlattices", "settings": "PAW at 520 eV. Each layer is relaxed in r²SCAN as a strained bulk crystal. Its band edges are those of a dielectric-dependent hybrid, which is PBE0 with its share of exact exchange set once to the inverse of the layer's electronic permittivity in r²SCAN. r²SCAN adds the shifts from a finer k-mesh and from spin–orbit coupling. The potentials at the atoms of an r²SCAN superlattice line up the two layers, whose middles are held while the interfaces relax, and the barriers are the mean of its two interfaces'."}, "check_against_measurements": {"summary": "The barrier for holes was compared with five measured junctions (Schafranek et al., 2011; Treske et al., 2015; Baniecki et al., 2017; Kim et al., 2019; Hoffmann et al., 2026), which are too few for a verdict. Two of the five are photoemission values that their authors think 0.3 and 0.4 eV too small, and two more junctions were left out since laboratories disagree. Its mean error was 0.58 eV in a value, more than the measured values' mean size of 0.34 eV, and 0.43 eV in a change between two junctions, which beats predicting no change (0.73 eV) only through one of the five. Two barriers calculated as 1.1 eV were measured as 0.16 and 0.30 eV, and one calculated as −0.54 eV as 0.15 eV. HSE06, which hadn't been chosen beforehand, did better on the same five, with 0.37 eV in a value and 0.16 eV in a change. The barrier for electrons did worse than predicting no change, with a mean error of 1.2 eV on six junctions, whose values were derived from valence offsets and gaps, or from tunnelling fits that their authors call underestimates (Kim et al., 2017 and 2019; Cho et al., 2021). Alloys and the gaps are unchecked.", "properties": {"barrier for holes": {"bar": "missed, with too few cases, an error in a change of 0.43 eV, against a bar of 0.35 and 0.73 for predicting no change, and an error in a value of 0.58 eV, against a bar of 0.17", "least_change_taken_as_resolved": "0.75 eV"}}, "failed": {"barrier for electrons": "an error in a change of 0.83 eV, against a bar of 0.13 and 0.27 for predicting no change"}}, "warnings": "An alloy is one small ordered cell, the interfaces are undoped, and the atoms don't vibrate. Whether a layer could be grown, or would relax its strain, separate or take another structure, is untested. Each bulk layer keeps a centre of inversion, so a ferroelectric is calculated unpolarised. The superlattice's free planes can polarise. In five junctions with a titanate, barring their moves in the plane changed the r²SCAN line-up by up to 0.05 eV. Relaxed in the DFT code's r²SCAN, eleven alloys' lattice constants lay from 0.1% below to 0.8% above the interpolated ones, so an alloy's strains can be out by that much. Two B cations in equal amounts are in rock-salt order, whose gap may be far from a random alloy's. The layers share an AO plane at one interface and a BO₂ plane at the other, and the barriers are the mean of the two. Those planes leave no charge even where the cations' valences differ, so any electron gas is left out.", "definitions": "The barrier for electrons is the second layer's conduction edge less the first's, and that for holes is the first's valence edge less the second's. Of the four methods, the last is the result, and the only one that the check against measurements speaks of. The substrate only sets the lattice in the plane. Strain is positive under tension, against a lattice that in an alloy is interpolated linearly between calculated ones.", "barriers_from_the_first_layer_into_the_second_eV": {"r²SCAN": {"electrons": -0.739, "holes": -0.469}, "HSE06": {"electrons": -1.183, "holes": -0.729}, "dielectric-dependent hybrid": {"electrons": -1.288, "holes": -0.908}, "that hybrid with spin–orbit coupling": {"electrons": -1.819, "holes": -0.87}}, "calculated_alignment": "straddling (type I)", "layers": [{"material": "LaScO₃", "is_an_ordered_model_of_an_alloy": false, "strains_along_the_cell_vectors_in_the_plane_percent": [-0.63, -0.63], "principal_strains_in_the_plane_percent": [-0.63, -0.63], "strain_along_the_growth_percent": 0.4, "mean_bonds_A": {"Sc–O": 2.098}, "mean_B_O_B_angles_degrees": {"in the plane": 149.1, "across the plane": 148.4}, "electronic_permittivity_r2scan": 4.64, "share_of_exact_exchange": 0.215, "orbitals_of_the_edges_r2scan": {"valence": {"O 2p": 0.96, "La 5p": 0.011, "La 5d": 0.019, "La 4f": 0.006}, "conduction": {"O 2p": 0.023, "Sc 3d": 0.63, "La 5d": 0.102, "La 4f": 0.243}}, "gap_eV": {"r²SCAN": 4.455, "HSE06": 5.792, "dielectric-dependent hybrid": 6.178, "that hybrid with spin–orbit coupling": 6.176}, "structure_before_relaxing_A": {"symbols": ["O", "O", "O", "O", "O", "O", "O", "O", "O", "O", "O", "O", "Sc", "Sc", "Sc", "Sc", "La", "La", "La", "La"], "cell": [[5.697, 0.0, 0.0], [0.0, 5.697, 0.0], [0.0, 0.0, 8.137699]], "positions": [[1.281825, 1.566675, -0.20346], [4.130325, 1.281825, 0.20346], [1.566675, 4.415175, -0.20346], [4.415175, 4.130325, 0.20346], [0.284826, 0.0, 2.034425], [2.563674, 2.8485, 2.034425], [1.281825, 1.566675, 4.272309], [4.130325, 1.281825, 3.86539], [1.566675, 4.415175, 4.272309], [4.415175, 4.130325, 3.86539], [-0.284826, 0.0, 6.103274], [3.133326, 2.8485, 6.103274], [0.0, 0.0, 0.0], [2.8485, 2.8485, 0.0], [0.0, 0.0, 4.068849], [2.8485, 2.8485, 4.068849], [2.8485, 0.0, 2.034425], [0.0, 2.8485, 2.034425], [2.8485, 0.0, 6.103274], [0.0, 2.8485, 6.103274]]}, "structure_after_relaxing_A": {"symbols": ["O", "O", "O", "O", "O", "O", "O", "O", "O", "O", "O", "O", "Sc", "Sc", "Sc", "Sc", "La", "La", "La", "La"], "cell": [[5.697, 0.0, 0.0], [0.0, 5.697, 0.0], [0.0, 0.0, 8.139747]], "positions": [[1.170692, 1.683198, 7.716169], [4.019192, 1.165302, 0.423578], [1.677808, 4.531698, 7.716169], [4.526308, 4.013802, 0.423578], [0.551177, 0.165002, 2.034937], [2.297323, 3.013502, 2.034937], [1.170692, 1.683198, 4.493451], [4.019192, 1.165302, 3.646296], [1.677808, 4.531698, 4.493451], [4.526308, 4.013802, 3.646296], [5.145823, -0.165002, 6.10481], [3.399677, 2.683498, 6.10481], [0.0, 0.0, 0.0], [2.8485, 2.8485, 0.0], [-0.0, 0.0, 4.069874], [2.8485, 2.8485, 4.069874], [2.904983, -0.223587, 2.034937], [-0.056483, 2.624913, 2.034937], [2.792017, 0.223587, 6.10481], [0.056483, 3.072087, 6.10481]]}}, {"material": "BiScO₃", "is_an_ordered_model_of_an_alloy": false, "strains_along_the_cell_vectors_in_the_plane_percent": [0.0, 0.0], "principal_strains_in_the_plane_percent": [0.0, 0.0], "strain_along_the_growth_percent": -0.16, "mean_bonds_A": {"Sc–O": 2.121}, "mean_B_O_B_angles_degrees": {"in the plane": 143.6, "across the plane": 142.8}, "electronic_permittivity_r2scan": 6.05, "share_of_exact_exchange": 0.165, "orbitals_of_the_edges_r2scan": {"valence": {"O 2p": 0.789, "Sc 4s": 0.006, "Sc 3d": 0.02, "Bi 6s": 0.156, "Bi 6p": 0.023}, "conduction": {"O 2s": 0.134, "O 2p": 0.118, "Sc 3s": 0.005, "Sc 4s": 0.014, "Sc 3d": 0.204, "Bi 6p": 0.523}}, "gap_eV": {"r²SCAN": 3.247, "HSE06": 3.88, "dielectric-dependent hybrid": 3.983, "that hybrid with spin–orbit coupling": 3.488}, "structure_before_relaxing_A": {"symbols": ["O", "O", "O", "O", "O", "O", "O", "O", "O", "O", "O", "O", "Sc", "Sc", "Sc", "Sc", "Bi", "Bi", "Bi", "Bi"], "cell": [[5.697, 0.0, 0.0], [0.0, 5.697, 0.0], [0.0, 0.0, 8.057]], "positions": [[1.281825, 1.566675, -0.201419], [4.130325, 1.281825, 0.201419], [1.566675, 4.415175, -0.201419], [4.415175, 4.130325, 0.201419], [0.284858, 0.0, 2.01425], [2.563642, 2.8485, 2.01425], [1.281825, 1.566675, 4.229919], [4.130325, 1.281825, 3.827081], [1.566675, 4.415175, 4.229919], [4.415175, 4.130325, 3.827081], [-0.284858, 0.0, 6.04275], [3.133358, 2.8485, 6.04275], [0.0, 0.0, 0.0], [2.8485, 2.8485, 0.0], [0.0, 0.0, 4.0285], [2.8485, 2.8485, 4.0285], [2.8485, 0.0, 2.01425], [0.0, 2.8485, 2.01425], [2.8485, 0.0, 6.04275], [0.0, 2.8485, 6.04275]]}, "structure_after_relaxing_A": {"symbols": ["O", "O", "O", "O", "O", "O", "O", "O", "O", "O", "O", "O", "Sc", "Sc", "Sc", "Sc", "Bi", "Bi", "Bi", "Bi"], "cell": [[5.697, 0.0, 0.0], [0.0, 5.697, 0.0], [0.0, 0.0, 8.04404]], "positions": [[1.068985, 1.7568, 7.595729], [3.917485, 1.0917, 0.448311], [1.779515, 4.6053, 7.595729], [4.628015, 3.9402, 0.448311], [0.65418, 0.176827, 2.01101], [2.19432, 3.025327, 2.01101], [1.068985, 1.7568, 4.470331], [3.917485, 1.0917, 3.573709], [1.779515, 4.6053, 4.470331], [4.628015, 3.9402, 3.573709], [5.04282, -0.176827, 6.03303], [3.50268, 2.671673, 6.03303], [0.0, -0.0, -0.0], [2.8485, 2.8485, -0.0], [0.0, -0.0, 4.02202], [2.8485, 2.8485, 4.02202], [2.891847, -0.20082, 2.01101], [-0.043347, 2.64768, 2.01101], [2.805153, 0.20082, 6.03303], [0.043347, 3.04932, 6.03303]]}}], "superlattice": {"thicknesses_A": {"BiScO₃": 22.1, "LaScO₃": 26.5}, "atoms_held": [1, 3, 6, 8, 11, 14, 17, 20, 23, 26, 29, 31, 34, 36, 39, 42, 45, 48, 51, 53, 56, 59, 63, 66, 70, 73, 76, 79, 82, 85, 89, 92, 95, 98, 102, 105, 108, 111, 115, 118], "structure_before_relaxing_A": {"symbols": ["O", "O", "O", "O", "O", "O", "O", "O", "O", "O", "O", "O", "O", "O", "O", "O", "O", "O", "O", "O", "O", "O", "O", "O", "O", "O", "O", "O", "O", "O", "O", "O", "O", "Sc", "Sc", "Sc", "Sc", "Sc", "Sc", "Sc", "Sc", "Sc", "Sc", "Sc", "Bi", "Bi", "Bi", "Bi", "Bi", "Bi", "Bi", "Bi", "Bi", "Bi", "Bi", "O", "O", "O", "O", "O", "O", "O", "O", "O", "O", "O", "O", "O", "O", "O", "O", "O", "O", "O", "O", "O", "O", "O", "O", "O", "O", "O", "O", "O", "O", "O", "O", "O", "O", "O", "O", "O", "O", "O", "Sc", "Sc", "Sc", "Sc", "Sc", "Sc", "Sc", "Sc", "Sc", "Sc", "Sc", "Sc", "Sc", "La", "La", "La", "La", "La", "La", "La", "La", "La", "La", "La", "La", "La"], "cell": [[5.697, 0.0, 0.0], [0.0, 5.697, 0.0], [0.0, 0.0, 48.575288]], "positions": [[1.068985, 1.7568, 48.126977], [1.068985, 1.7568, 7.595729], [1.068985, 1.7568, 15.639769], [3.917485, 1.0917, 8.492351], [3.917485, 1.0917, 16.536391], [1.779515, 4.6053, 48.126977], [1.779515, 4.6053, 7.595729], [1.779515, 4.6053, 15.639769], [4.628015, 3.9402, 8.492351], [4.628015, 3.9402, 16.536391], [0.65418, 0.176827, 2.01101], [0.65418, 0.176827, 10.05505], [0.65418, 0.176827, 18.09909], [2.19432, 3.025327, 2.01101], [2.19432, 3.025327, 10.05505], [2.19432, 3.025327, 18.09909], [1.068985, 1.7568, 4.470331], [1.068985, 1.7568, 12.514371], [1.068985, 1.7568, 20.558411], [3.917485, 1.0917, 3.573709], [3.917485, 1.0917, 11.617749], [3.917485, 1.0917, 19.661789], [1.779515, 4.6053, 4.470331], [1.779515, 4.6053, 12.514371], [1.779515, 4.6053, 20.558411], [4.628015, 3.9402, 3.573709], [4.628015, 3.9402, 11.617749], [4.628015, 3.9402, 19.661789], [5.04282, 5.520173, 6.03303], [5.04282, 5.520173, 14.07707], [3.50268, 2.671673, 6.03303], [3.50268, 2.671673, 14.07707], [3.50268, 2.671673, 22.12111], [0.0, 0.0, 0.0], [0.0, 0.0, 8.04404], [0.0, 0.0, 16.08808], [2.8485, 2.8485, 8.04404], [2.8485, 2.8485, 16.08808], [0.0, 0.0, 4.02202], [0.0, 0.0, 12.06606], [0.0, 0.0, 20.1101], [2.8485, 2.8485, 4.02202], [2.8485, 2.8485, 12.06606], [2.8485, 2.8485, 20.1101], [2.891847, 5.49618, 2.01101], [2.891847, 5.49618, 10.05505], [2.891847, 5.49618, 18.09909], [5.653653, 2.64768, 2.01101], [5.653653, 2.64768, 10.05505], [5.653653, 2.64768, 18.09909], [2.805153, 0.20082, 6.03303], [2.805153, 0.20082, 14.07707], [0.043347, 3.04932, 6.03303], [0.043347, 3.04932, 14.07707], [0.043347, 3.04932, 22.12111], [1.170692, 1.683198, 23.732469], [1.170692, 1.683198, 31.872216], [1.170692, 1.683198, 40.011963], [4.019192, 1.165302, 24.579625], [4.019192, 1.165302, 32.719372], [4.019192, 1.165302, 40.859119], [4.019192, 1.165302, 0.423578], [1.677808, 4.531698, 23.732469], [1.677808, 4.531698, 31.872216], [1.677808, 4.531698, 40.011963], [4.526308, 4.013802, 24.579625], [4.526308, 4.013802, 32.719372], [4.526308, 4.013802, 40.859119], [4.526308, 4.013802, 0.423578], [0.551177, 0.165002, 26.190984], [0.551177, 0.165002, 34.330731], [0.551177, 0.165002, 42.470478], [2.297323, 3.013502, 26.190984], [2.297323, 3.013502, 34.330731], [2.297323, 3.013502, 42.470478], [1.170692, 1.683198, 28.649498], [1.170692, 1.683198, 36.789245], [1.170692, 1.683198, 44.928992], [4.019192, 1.165302, 27.802343], [4.019192, 1.165302, 35.94209], [4.019192, 1.165302, 44.081837], [1.677808, 4.531698, 28.649498], [1.677808, 4.531698, 36.789245], [1.677808, 4.531698, 44.928992], [4.526308, 4.013802, 27.802343], [4.526308, 4.013802, 35.94209], [4.526308, 4.013802, 44.081837], [5.145823, 5.531998, 22.12111], [5.145823, 5.531998, 30.260857], [5.145823, 5.531998, 38.400604], [5.145823, 5.531998, 46.540351], [3.399677, 2.683498, 30.260857], [3.399677, 2.683498, 38.400604], [3.399677, 2.683498, 46.540351], [0.0, 0.0, 24.156047], [0.0, 0.0, 32.295794], [0.0, 0.0, 40.435541], [2.8485, 2.8485, 24.156047], [2.8485, 2.8485, 32.295794], [2.8485, 2.8485, 40.435541], [2.8485, 2.8485, -0.0], [0.0, 0.0, 28.225921], [0.0, 0.0, 36.365668], [0.0, 0.0, 44.505415], [2.8485, 2.8485, 28.225921], [2.8485, 2.8485, 36.365668], [2.8485, 2.8485, 44.505415], [2.904983, 5.473413, 26.190984], [2.904983, 5.473413, 34.330731], [2.904983, 5.473413, 42.470478], [5.640517, 2.624913, 26.190984], [5.640517, 2.624913, 34.330731], [5.640517, 2.624913, 42.470478], [2.792017, 0.223587, 22.12111], [2.792017, 0.223587, 30.260857], [2.792017, 0.223587, 38.400604], [2.792017, 0.223587, 46.540351], [0.056483, 3.072087, 30.260857], [0.056483, 3.072087, 38.400604], [0.056483, 3.072087, 46.540351]]}, "structure_after_relaxing_A": {"symbols": ["O", "O", "O", "O", "O", "O", "O", "O", "O", "O", "O", "O", "O", "O", "O", "O", "O", "O", "O", "O", "O", "O", "O", "O", "O", "O", "O", "O", "O", "O", "O", "O", "O", "Sc", "Sc", "Sc", "Sc", "Sc", "Sc", "Sc", "Sc", "Sc", "Sc", "Sc", "Bi", "Bi", "Bi", "Bi", "Bi", "Bi", "Bi", "Bi", "Bi", "Bi", "Bi", "O", "O", "O", "O", "O", "O", "O", "O", "O", "O", "O", "O", "O", "O", "O", "O", "O", "O", "O", "O", "O", "O", "O", "O", "O", "O", "O", "O", "O", "O", "O", "O", "O", "O", "O", "O", "O", "O", "O", "Sc", "Sc", "Sc", "Sc", "Sc", "Sc", "Sc", "Sc", "Sc", "Sc", "Sc", "Sc", "Sc", "La", "La", "La", "La", "La", "La", "La", "La", "La", "La", "La", "La", "La"], "cell": [[5.697, 0.0, 0.0], [0.0, 5.697, 0.0], [0.0, 0.0, 48.575288]], "positions": [[1.177389, 1.656398, 48.095099], [1.068985, 1.7568, 7.595729], [1.069845, 1.75591, 15.640012], [3.917485, 1.0917, 8.492351], [3.925619, 1.092774, 16.549546], [1.674904, 4.504678, 48.094951], [1.779515, 4.6053, 7.595729], [1.780541, 4.602162, 15.634922], [4.628015, 3.9402, 8.492351], [4.644106, 3.928955, 16.528639], [0.663953, 0.173338, 2.022742], [0.65418, 0.176827, 10.05505], [0.656377, 0.193707, 18.097025], [2.190595, 3.02039, 2.022513], [2.19432, 3.025327, 10.05505], [2.194705, 2.996957, 18.086988], [1.072912, 1.755063, 4.477865], [1.068985, 1.7568, 12.514371], [1.123249, 1.707516, 20.623031], [3.914322, 1.089721, 3.562552], [3.917485, 1.0917, 11.617749], [3.887834, 1.058256, 19.708002], [1.778783, 4.603328, 4.477478], [1.779515, 4.6053, 12.514371], [1.728345, 4.555161, 20.528939], [4.634404, 3.938271, 3.561752], [4.628015, 3.9402, 11.617749], [4.612143, 3.929833, 19.662485], [5.042804, 5.521469, 6.032126], [5.04282, 5.520173, 14.07707], [3.503451, 2.67327, 6.03309], [3.50268, 2.671673, 14.07707], [3.484707, 2.664886, 22.12129], [0.025451, -0.002113, -0.002674], [0.0, 0.0, 8.04404], [0.004999, -0.002572, 16.088669], [2.8485, 2.8485, 8.04404], [2.849915, 2.849232, 16.086669], [0.007963, 0.001849, 4.020889], [0.0, 0.0, 12.06606], [0.001617, -0.02692, 20.124617], [2.844141, 2.850435, 4.021315], [2.8485, 2.8485, 12.06606], [2.842956, 2.866429, 20.099913], [2.899246, 5.511291, 2.00165], [2.891847, 5.49618, 10.05505], [2.890338, 5.509374, 18.116105], [5.653221, 2.6621, 2.001544], [5.653653, 2.64768, 10.05505], [5.656978, 2.641877, 18.084145], [2.80437, 0.201768, 6.035033], [2.805153, 0.20082, 14.07707], [0.044436, 3.050535, 6.034768], [0.043347, 3.04932, 14.07707], [0.068646, 3.009601, 22.129498], [1.124676, 1.734829, 23.697902], [1.170692, 1.683198, 31.872216], [1.171245, 1.683789, 40.011829], [3.997654, 1.166782, 24.582025], [4.019192, 1.165302, 32.719372], [4.020141, 1.166803, 40.858888], [3.915021, 1.059326, 0.399047], [1.733154, 4.592835, 23.819639], [1.677808, 4.531698, 31.872216], [1.678008, 4.532182, 40.011774], [4.504963, 4.038994, 24.634402], [4.526308, 4.013802, 32.719372], [4.526272, 4.015202, 40.858768], [4.634019, 3.908365, 0.39952], [0.543381, 0.189296, 26.186987], [0.551177, 0.165002, 34.330731], [0.550917, 0.166293, 42.467847], [2.295335, 2.988076, 26.193199], [2.297323, 3.013502, 34.330731], [2.299445, 3.014704, 42.468241], [1.172831, 1.680405, 28.657703], [1.170692, 1.683198, 36.789245], [1.177936, 1.679197, 44.913891], [4.022877, 1.16966, 27.814708], [4.019192, 1.165302, 35.94209], [4.024241, 1.170336, 44.082116], [1.676576, 4.531757, 28.642443], [1.677808, 4.531698, 36.789245], [1.67343, 4.527833, 44.913718], [4.52485, 4.014882, 27.810773], [4.526308, 4.013802, 35.94209], [4.524047, 4.018933, 44.081984], [5.142258, 5.561872, 22.123663], [5.145539, 5.53064, 30.262596], [5.145823, 5.531998, 38.400604], [5.147324, 5.533721, 46.549895], [3.39895, 2.683738, 30.263727], [3.399677, 2.683498, 38.400604], [3.401863, 2.68527, 46.549629], [-0.015835, -0.018591, 24.151157], [0.0, 0.0, 32.295794], [3.9e-05, 0.00086, 40.434501], [2.859813, 2.87032, 24.172237], [2.8485, 2.8485, 32.295794], [2.849255, 2.849337, 40.434634], [2.827028, 2.846503, -0.003001], [-0.002612, 0.001378, 28.228705], [0.0, 0.0, 36.365668], [0.00237, 0.002186, 44.502255], [2.848369, 2.846947, 28.230402], [2.8485, 2.8485, 36.365668], [2.848907, 2.850643, 44.502367], [2.895551, 5.473864, 26.201417], [2.904983, 5.473413, 34.330731], [2.904371, 5.474928, 42.469763], [5.635921, 2.620353, 26.200963], [5.640517, 2.624913, 34.330731], [5.642923, 2.626441, 42.469665], [2.799531, 0.233615, 22.157262], [2.791382, 0.224265, 30.261287], [2.792017, 0.223587, 38.400604], [2.79245, 0.230025, 46.526069], [0.054373, 3.072421, 30.262373], [0.056483, 3.072087, 38.400604], [0.059556, 3.078588, 46.526081]]}}, "run_times": ["r²SCAN relaxation of a strained layer in the DFT code, 4 runs (20 atoms): 30 to 45 s each on 16 vCPUs (AMD EPYC).", "r²SCAN bands and permittivity of a strained layer in the DFT code, 2 runs (20 atoms): 56 to 82 s each on 16 vCPUs (AMD EPYC).", "r²SCAN, HSE06, dielectric-dependent hybrid and spin–orbit levels of a strained layer in the DFT code, 2 runs (20 atoms): 149 to 326 s each on 16 vCPUs (AMD EPYC, Intel Xeon).", "r²SCAN relaxation of the superlattice (120 atoms): 283 s on 16 vCPUs (AMD EPYC)."]}